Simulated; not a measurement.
{"fragment": "CH3NH", "formula": "CH4N", "face": "IrAl(110)", "about": "Part of a network of reactions for the thermal atomic layer deposition of IrAl on itself. The slab was cut from the crystal at rev-vdW-DF2's lattice (a = 3.006 Å), and is 6.5 Å thick, with its lowest 50% of atoms held and Al and Ir outermost. In rev-vdW-DF2 it had the lowest surface energy, by only 1 to 3%, of 8 endings of 5 low-index faces that aren't polar, each in its smallest cell, at chemical potentials midway between those of the film's equilibria with its two neighbouring solids. In rev-vdW-DF2's tests of this slab with Cl, CO and an adatom, a finer k-mesh than the energies' moved an energy of adsorption by up to 0.04 eV (2.2%), a wider cell (where the site was the same) by 0.02 eV (1.0%), and more held layers by 0.08 eV (4.1%), where the percentages are of those energies' mean size.", "method": "Plane-wave PAW DFT. rev-vdW-DF2 made the structures and vibrations, from starts that learned potentials proposed, and r²SCAN+rVV10, optB88-vdW and RPBE are single points on those structures. optB88-vdW is close kin to rev-vdW-DF2, so their agreement shows little, and RPBE has no dispersion, so it binds large fragments too weakly. A star marks what is adsorbed. Each fragment is alone in its cell on a clean face, where a film that grows is crowded and rough. Energies are electronic, with no zero-point energy unless they say so. The slab is Al32Ir32, with its lowest 32 atoms held, in a cell of 1.02 nm² by 22.5 Å, with a dipole correction. Its k-mesh is 2×2 shifted for structures and 3×3 for energies, which are extrapolated from a Gaussian smearing of 0.2 eV. Each energy had a search for lower electronic states. rev-vdW-DF2's also tested for a magnet, and the other methods have spin only where it found one. Free molecules and solids were relaxed in rev-vdW-DF2 too, in cells and meshes of their own, and each method has one cutoff for them and the slab. Atoms count as bonded within 1.22 times the sum of their covalent radii plus 0.1 Å, and hollows of different stacking aren't told apart. Wavenumbers are with the slab held still, so by the reduced mass the stretch of a bond to one of its atoms is too low, by up to about half where that atom is much the lighter.", "search": "The learned potential PET-MAD relaxed 40 starts, which were made by docking it at random sites. It then tried 16 changes to the lowest. Another learned potential relaxed 96 more starts. DFT relaxed 3 of the proposed structures.", "known_errors": ["Against 9 binding energies of H, O and small molecules on Ru, Rh and Ir, derived from measurements, the mean absolute error was 0.33 eV (29% of the mean size) in rev-vdW-DF2, 0.49 (43%) in r²SCAN+rVV10, 0.33 (29%) in optB88-vdW and 0.29 (25%) in RPBE. In rev-vdW-DF2, all of them were too strong. RPBE's error is mostly that of NH₃ and two alkanes, which it binds too weakly or not at all. In rev-vdW-DF2, 7 differences between them of over 0.2 eV (0.61 on average) were 25% off, and 100% had the right sign. So rev-vdW-DF2 missed our pass mark (0.2 eV and 25%, with differences under 50% off and 85% right in sign). Trends between faces are barely tested. No measured case had a halogen, a precursor or a large ligand, or was on Mo or a compound.", "A random 75 early fragments were searched again, about three times as hard and from another seed. In rev-vdW-DF2 that found a state over 0.1 eV lower (3% of a mean formation energy) in 6 of them, by at most 0.8 eV. The larger ones among them had had about 50 to 65 starts on PET-MAD, where later ones have 112."], "first_starts_that_became_something_else_on_PET-MAD": {"CH2NH* + H*": 1}, "formation_energy_eV": {"reaction": "CH4(g) + NH3(g) → CH3NH* + 1.5 H2(g)", "rev-vdW-DF2": 0.38, "r²SCAN+rVV10": 0.42, "optB88-vdW": 0.33, "RPBE": 1.19, "range": "0.86 eV, 148% of their mean size (0.09 eV without RPBE)", "signs": "agree"}, "in_rev-vdW-DF2": {"bonded": "N to 1 Al and 1 Ir", "bonds_to_the_slab_Å": {"N5–Al(s)": [1.95], "N5–Ir(s)": [2.2]}, "own_bonds_Å": {"C1–H2": 1.1, "C1–H3": 1.1, "C1–H4": 1.1, "C1–N5": 1.47, "N5–H6": 1.02}, "bader_charge_e": -0.58, "bader_charges_e": {"C1": 0.32, "H2": 0.02, "H3": -0.01, "H4": 0.01, "N5": -1.27, "H6": 0.35}, "work_function_eV": {"clean": 5.22, "with_it": 4.66}, "d_band_centre_of_the_bonded_atoms_when_clean_eV": -1.69, "largest_move_of_a_slab_atom_Å": 0.19, "wavenumbers_cm-1": "116 137 214 283 373 423 811 1012 1033 1100 1316 1394 1424 1441 2900 2961 2996 3357", "structure_Å": "C1 0.00 0.00 2.66; H2 -1.04 0.00 3.01; H3 0.25 -1.02 2.30; H4 0.68 0.22 3.50; N5 0.21 0.98 1.57; H6 0.13 1.92 1.98; Al(s) 1.57 0.96 0.17; Ir(s) -1.13 1.09 -0.16"}, "run_times": ["a search for a fragment's poses with the learned potential PET-MAD (70 atoms): 94 s on 16 vCPUs (AMD EPYC).", "relaxations with a learned potential, and not DFT (70 atoms): 7 s on one shared H100.", "rev-vdW-DF2 relaxation of a slab, 4 runs (64 to 70 atoms): 18 to 83 s each on 16 vCPUs (AMD EPYC).", "rev-vdW-DF2 single point on a slab, with a search for lower electronic states, 3 runs (64 to 70 atoms): 18 to 173 s each on 16 vCPUs (AMD EPYC).", "r²SCAN+rVV10 single point on a slab, with a search for lower electronic states, 2 runs (64 to 70 atoms): 67 to 86 s each on 16 vCPUs (AMD EPYC).", "optB88-vdW single point on a slab, with a search for lower electronic states, 2 runs (64 to 70 atoms): 24 to 101 s each on 16 vCPUs (AMD EPYC, Intel Xeon).", "RPBE single point on a slab, with a search for lower electronic states, 2 runs (64 to 70 atoms): 18 to 47 s each on 16 vCPUs (AMD EPYC).", "rev-vdW-DF2 force constants of an adsorbate by finite differences in the DFT code (70 atoms): 388 s on 16 vCPUs (AMD EPYC)."]}